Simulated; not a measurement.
{"formula": "Ba8Ni2Ag", "space_group": "C2/m", "property": "relaxed structure and formation energy", "method": {"name": "r²SCAN", "program": "dft", "known_error": "On alloys and other crystals with few anions or none in our tests, it missed measured formation enthalpies by 0.05 eV per atom and volumes by 1.5% on average. Its competing phases and elements may have used any of our builds. Put on one zero, their energies agreed within 0.13 meV per atom in nine of ten, but about one magnetic run in fifty ended in another state."}, "notes": ["The hull is built from a list of measured and predicted phases of these elements, in the same method. Most of those were relaxed by a learned potential and then loosely by DFT, which in a few left the potential's cell as it was.", "In our tests the cohesive energies of 22 transition metals missed by 0.4 eV per atom on average, and a compound carries its elements' errors in proportion.", "The states at the Fermi level are averaged over about 0.1 eV.", "A label such as Ba1 counts that element's sites, in the structure's order.", "The formation energy is relative to bcc Ba, ferromagnetic fcc Ni and fcc Ag.", "Our list of phases has no other structure of this formula, so none was compared."], "caution": "Some of these results are doubtful; see the notes after them.", "structure": {"cell": {"a": 14.432, "b": 11.236, "c": 6.678, "beta": 91.96}, "sites": [["Ba", "4i", 0.1827, 0, 0.7314], ["Ba", "4i", 0.3963, 0, 0.2545], ["Ba", "8j", 0.1127, 0.2317, 0.2376], ["Ni", "4i", 0.3895, 0, 0.7559], ["Ag", "2a", 0, 0, 0]], "relaxed_in": "r²SCAN", "before_relaxation": {"source": "a calculated one from the Alexandria database", "space_group": "C2/m", "cell": {"a": 14.169, "b": 11.605, "c": 6.634, "beta": 94.42}, "sites": [["Ba", "4i", 0.1711, 0, 0.7122], ["Ba", "4i", 0.3932, 0, 0.2511], ["Ba", "8j", 0.1161, 0.2368, 0.2343], ["Ni", "4i", 0.3851, 0, 0.7514], ["Ag", "2a", 0, 0, 0]]}}, "values": {"formation_energy_eV_per_atom": 0.039, "energy_above_hull_meV_per_atom": 93, "cohesive_energy_eV_per_atom": 2.55, "band_gap_eV": 0.0, "states_at_fermi_level_per_eV_per_atom": 0.68, "unenhanced_sommerfeld_coefficient_mJ_per_K2_per_mol_of_atoms": 1.6, "density_g_per_cm3": 4.06, "volume_Å3_per_atom": 49.2, "magnetic_order": "ferromagnetic", "kind_of_order_is_decided_in_this_method": false, "net_moment_μB_per_formula_unit": 0.49, "dimensions_of_bonding": 3, "is_polar": false, "nearest_neighbours_Å": {"Ba–Ni": 2.98, "Ba–Ag": 3.24}, "neighbours": {"Ba1": "1 Ni at 2.98 Å and 1 Ag at 3.24 Å (Ni–Ba–Ag 143°)", "Ba2": "3 Ni (1 at 3.10, 1 at 3.33 and 1 at 3.35 Å)", "Ba3": "1 Ni at 3.02 Å and 1 Ag at 3.43 Å (Ni–Ba–Ag 140°)", "Ni": "6 Ba at 2.98 to 3.35 Å [octahedron, uneven bonds, angles 85 to 93°]", "Ag": "6 Ba (2 at 3.24 and 4 at 3.43 Å) [octahedron, angles 81 to 99°]"}, "energy_above_that_mixture_meV_per_atom": 93}, "notes_on_the_results": {"notes": ["DFT reaches this structure both by itself and after a learned potential has taken the relaxation's first steps. No distortion of lower symmetry was looked for, except any that an order of spins or orbitals brings, so the crystal may be unstable against one.", "The magnetic order is undecided, since no order with opposed spins was tried. DFT often gives a metal weak moments that the real one lacks, so this one's may not be real."]}, "run_times": {"relaxation_and_ground_state": ["The learned potential PET-OMat, first guess at the structure, which DFT may not use (11 atoms): 9 s on 4 vCPUs (AMD EPYC).", "r²SCAN single point, 4 runs (11 atoms): from 10 s (72 k-points, light settings) to 53 s (24 k-points, spin-polarised) on 4 vCPUs, summing to 2.3 min.", "r²SCAN single point, 4 runs (11 atoms, spin-polarised, light settings): from 13 s (72 k-points) to 27 s (64 k-points) on 16 vCPUs (AMD EPYC), summing to 85 s.", "r²SCAN relaxation, 7 runs (11 atoms): from 18 s (189 k-points, 2 steps) to 3.6 min (192 k-points, spin-polarised, 2 steps) on 16 vCPUs, summing to 11 min.", "r²SCAN single point with band energies, 2 runs (11 atoms, 189 k-points, bands at 133 k-points, spin-polarised): 2.0 to 2.6 min each on 16 vCPUs (AMD EPYC).", "Together these used 4.8 vCPU-hours."]}}